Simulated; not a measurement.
{"formula": "Gd3NiSi2", "space_group": "Pnma", "property": "relaxed structure and formation energy", "method": {"name": "r²SCAN", "program": "dft", "known_error": "On alloys and other crystals with few anions or none in our tests, it missed measured formation enthalpies by 0.05 eV per atom and volumes by 1.5% on average. Its competing phases and elements may have used any of our builds. Put on one zero, their energies agreed within 0.13 meV per atom in nine of ten, but about one magnetic run in fifty ended in another state."}, "notes": ["A learned potential took the relaxation's first steps, and DFT finished it. No distortion of lower symmetry was looked for, except any that an order of spins or orbitals brings, so the crystal may be unstable against one.", "The hull is built from a list of measured and predicted phases of these elements, in the same method. Most of those were relaxed by a learned potential and then loosely by DFT, which in a few left the potential's cell as it was.", "In our tests the cohesive energies of 22 transition metals missed by 0.4 eV per atom on average, and a compound carries its elements' errors in proportion.", "The states at the Fermi level are averaged over about 0.1 eV.", "A label such as Gd1 counts that element's sites, in the structure's order.", "The formation energy is relative to ferromagnetic hcp Gd, ferromagnetic fcc Ni and diamond Si.", "Our list of phases has no other structure of this formula, so none was compared.", "r²SCAN can choose the wrong magnetic order in a metal."], "structure": {"cell": {"a": 11.446, "b": 4.1, "c": 11.454}, "sites": [["Gd", "4c", 0.0582, 0.25, 0.1243], ["Gd", "4c", 0.2116, 0.25, 0.8028], ["Gd", "4c", 0.3825, 0.25, 0.0587], ["Ni", "4c", 0.1297, 0.25, 0.3668], ["Si", "4c", 0.3007, 0.25, 0.4919], ["Si", "4c", 0.4708, 0.25, 0.8146]], "relaxed_in": "r²SCAN", "before_relaxation": {"source": "a measured one from the Crystallography Open Database", "space_group": "Pnma", "cell": {"a": 11.398, "b": 4.155, "c": 11.31}, "sites": [["Gd", "4c", 0.0576, 0.25, 0.125], ["Gd", "4c", 0.2137, 0.25, 0.8024], ["Gd", "4c", 0.3814, 0.25, 0.0597], ["Ni", "4c", 0.1285, 0.25, 0.3666], ["Si", "4c", 0.303, 0.25, 0.495], ["Si", "4c", 0.473, 0.25, 0.815]]}}, "values": {"formation_energy_eV_per_atom": -0.756, "energy_above_hull_meV_per_atom": 0, "cohesive_energy_eV_per_atom": 5.1, "band_gap_eV": 0.0, "states_at_fermi_level_per_eV_per_atom": 0.45, "unenhanced_sommerfeld_coefficient_mJ_per_K2_per_mol_of_atoms": 1.07, "density_g_per_cm3": 7.25, "volume_Å3_per_atom": 22.4, "magnetic_order": "ferromagnetic", "kind_of_order_is_decided_in_this_method": true, "net_moment_μB_per_formula_unit": 22.3, "dimensions_of_bonding": 3, "is_polar": false, "nearest_neighbours_Å": {"Ni–Si": 2.43, "Gd–Ni": 2.84}, "neighbours": {"Gd1": "1 Ni at 2.90 Å, 5 Si (2 at 3.01, 2 at 3.02 and 1 at 3.23 Å) and 5 Gd (2 at 3.75, 1 at 3.79 and 2 at 3.80 Å)", "Gd2": "2 Ni at 2.84 Å, 4 Si (1 at 2.97, 2 at 2.99 and 1 at 3.07 Å) and 5 Gd (1 at 3.52, 2 at 3.63 and 2 at 3.80 Å) [1 more Si at 3.70 Å]", "Gd3": "3 Ni (1 at 2.96 and 2 at 3.01 Å), 5 Si (1 at 2.97, 2 at 3.02 and 2 at 3.03 Å) and 6 Gd at 3.52 to 3.79 Å", "Ni": "3 Si at 2.43 Å and 6 Gd at 2.84 to 3.01 Å", "Si1": "1 Ni at 2.43 Å and 7 Gd at 2.99 to 3.23 Å [1 more Gd at 3.70 Å]", "Si2": "2 Ni at 2.43 Å (115° apart) and 7 Gd at 2.97 to 3.07 Å"}, "lowest_mixture_of_other_formulas": [{"formula": "Gd5Si3", "space_group": "I4/mcm", "share_of_atoms": 0.533, "formation_energy_eV_per_atom": -0.737, "structure_is_by_analogy": true}, {"formula": "GdNiSi", "space_group": "I4_1md", "share_of_atoms": 0.3, "formation_energy_eV_per_atom": -0.777, "structure_is_by_analogy": true}, {"formula": "Gd2Ni2Si", "space_group": "Immm", "share_of_atoms": 0.167, "formation_energy_eV_per_atom": -0.604, "structure_is_by_analogy": true}], "energy_above_that_mixture_meV_per_atom": -29}, "measured": ["Measured at an unlisted temperature: a = 11.398 Å, b = 4.155 Å and c = 11.310 Å (Klepp and Parthé, Acta Crystallographica B 37, 1500, 1981; COD 2106361). The relaxed volume is 0.3% larger. In the measured cell, the relaxed fractional coordinates put every atom within 0.05 Å of its measured place.", "The measured magnetic order of its Gd atoms is ferromagnetic, by magnetisation measurements, on an annealed sample (Tencé et al., Intermetallics, 2009).", "The measured net moment is 21.57 μB per formula unit, by magnetisation measurements, on an annealed sample (Tencé et al., Intermetallics, 2009).", "A real order can be non-collinear, or repeat over a longer distance than any of the few arrangements that are calculated.", "A measured moment includes the orbital part, which a calculation without spin–orbit coupling leaves out.", "Measured: density 7.27 g/cm³ (X-ray density, X-ray diffraction).", "Measured: net moment 3.6 μB/atom (by magnetisation measurements, on an annealed sample).", "Measured: volume 22.32 Å³/atom (diffraction)."], "notes_on_the_results": {"notes": ["The Gd₅Si₃ in the mixture lies 9 meV per atom below a measured form, which is in space group P6_3/mcm (COD 1533596).", "The relaxed crystal is itself among the listed phases, and the Materials Project or the COD lists a sample in its space group."]}, "run_times": {"relaxation_and_ground_state": ["r²SCAN single point (24 atoms, 20 k-points, spin-polarised): 37 s on 4 vCPUs (AMD EPYC).", "r²SCAN single point, 37 runs (spin-polarised): from 18 s (24 atoms, 90 k-points, light settings) to 3.5 min (48 atoms, 54 k-points, light settings) on 16 vCPUs (AMD EPYC), summing to 36 min.", "r²SCAN relaxation, 3 runs (24 atoms, 84 k-points, spin-polarised, 5 steps): 64 s to 1.8 min each on 16 vCPUs (AMD EPYC), summing to 4.3 min.", "r²SCAN single point with band energies (24 atoms, 162 k-points, bands at 94 k-points, spin-polarised): 1.9 min on 16 vCPUs (AMD EPYC).", "Together these used 11 vCPU-hours."]}}